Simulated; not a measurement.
{"formula": "RbLuF4", "space_group": "Cmcm", "property": "relaxed structure and formation energy", "method": {"name": "r²SCAN", "program": "dft", "known_error": "On oxides and halides in our tests, it missed measured formation enthalpies by 0.07 eV per atom and volumes by 1% on average. Its competing phases and elements may have used any of our builds. Put on one zero, their energies agreed within 0.13 meV per atom in nine of ten, but about one magnetic run in fifty ended in another state."}, "notes": ["A learned potential took the relaxation's first steps, and DFT finished it. No distortion of lower symmetry was looked for, except any that an order of spins or orbitals brings, so the crystal may be unstable against one.", "The hull is built from a list of measured and predicted phases of these elements, in the same method. Most of those were relaxed by a learned potential and then loosely by DFT, which in a few left the potential's cell as it was.", "A label such as F1 counts that element's sites, in the structure's order.", "The formation energy is relative to bcc Rb, hcp Lu (ferromagnetic in r²SCAN, unlike the real metal; the moments lower that metal by about 25 meV per Lu atom) and F₂ molecules.", "r²SCAN puts Lu's filled 4f levels above fluorine's 2p band, so a fluoride's gap can be too narrow in r²SCAN. In our tests two Lu fluorides' gaps lay 1.2 to 1.3 eV under those with Y in place of Lu, against 0.2 to 0.3 in HSE06.", "The gap of a halide in r²SCAN is typically 25 to 35% too narrow, by our tests."], "caution": "Some of these results are doubtful; see the notes after them.", "values": {"formation_energy_eV_per_atom": -3.903, "energy_above_hull_meV_per_atom": 53, "cohesive_energy_eV_per_atom": 5.34, "band_gap_eV": 6.18, "gap_is_direct": true, "least_direct_gap_eV": 6.18, "density_g_per_cm3": 4.75, "volume_Å3_per_atom": 19.6, "magnetic_order": "none", "dimensions_of_bonding": 3, "is_polar": false, "nearest_neighbours_Å": {"Lu–F": 2.09, "Rb–F": 2.86}, "neighbours": {"Rb": "7 F (4 at 2.86, 2 at 2.97 and 1 at 2.98 Å)", "Lu": "6 F (2 at 2.09 and 4 at 2.15 Å) [LuF₆ octahedron]", "F1": "2 Lu at 2.15 Å (180° apart)", "F2": "2 Lu at 2.15 Å (149° apart) and 1 Rb at 2.98 Å", "F3": "1 Lu at 2.09 Å and 3 Rb (2 at 2.86 and 1 at 2.97 Å)"}, "lowest_mixture_of_other_formulas": [{"formula": "Rb2LuF5", "space_group": "Pnma", "share_of_atoms": 0.533, "formation_energy_eV_per_atom": -3.712, "structure_is_by_analogy": true}, {"formula": "RbLu3F10", "space_group": "Fm-3m", "share_of_atoms": 0.467, "formation_energy_eV_per_atom": -4.235, "structure_is_by_analogy": true}], "energy_above_that_mixture_meV_per_atom": 53}, "structure": {"cell": {"a": 4.297, "b": 13.196, "c": 8.297}, "sites": [["Rb", "4c", 0, 0.2688, 0.25], ["Lu", "4a", 0, 0, 0], ["F", "4b", 0, 0.5, 0], ["F", "4c", 0, 0.0429, 0.25], ["F", "8f", 0, 0.1545, 0.5579]], "relaxed_in": "r²SCAN", "before_relaxation": {"source": "a calculated one, made by putting other elements into a structure from the Materials Project or the Crystallography Open Database and relaxing it with the learned potential PET-OMat", "space_group": "Cmcm", "cell": {"a": 4.295, "b": 13.363, "c": 8.323}, "sites": [["Rb", "4c", 0, 0.2689, 0.25], ["Lu", "4a", 0, 0, 0], ["F", "4b", 0, 0.5, 0], ["F", "4c", 0, 0.0393, 0.25], ["F", "8f", 0, 0.1522, 0.5548]]}}, "notes_on_the_results": {"notes": ["Through its 6 F, Lu shares corners with 4 Lu (Lu–F–Lu 149 to 180°). That count leaves out Rb.", "Another structure of this formula, one built by analogy with a form of RbCeF₄, in space group Pnma, lies 18 meV per atom below the crystal. That structure has a formation energy of −3.921 eV per atom and 14.3 Å³ per atom, and is listed with 24 atoms in its primitive cell. On its own mesh of k-points, that structure's gap is 7.7 eV in r²SCAN.", "The relaxed crystal is itself among the listed phases, one built by analogy with a form of RbScF₄.", "No moments survive from a start with parallel spins.", "The band gap is direct, at Γ."]}, "run_times": {"relaxation_and_ground_state": ["r²SCAN single point, 2 runs (12 atoms): 13 s (162 k-points) and 14 s (48 k-points, spin-polarised) on 4 vCPUs (Intel Xeon).", "r²SCAN relaxation (12 atoms, 48 k-points, 6 steps): 17 s on 4 vCPUs (Intel Xeon).", "r²SCAN single point with band energies, 2 runs (12 atoms, 48 k-points): 10 s (bands at 9 k-points) and 19 s (bands at 71 k-points) on 4 vCPUs (Intel Xeon).", "Together these used 4.9 vCPU-minutes."]}}